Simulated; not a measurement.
{"material": "AlN with Sc on 8.33% of the cation sites, stress-free", "wanted": "its permittivity, stiffness and piezoelectric constants", "series": ["AlN with n Sc on cation sites, in a cell of 48 formula units, stress-free: the number n changes", "AlN with 4 X on cation sites, in a cell of 48 formula units, stress-free: the element X changes"], "method": "Plane-wave PAW DFT in our DFT code, at 0 K, in a neutral periodic cell of 48 formula units, Al44Sc4N48, with a smooth cutoff centred at 570 eV (510 in HSE06). Structures were searched with the learned potential PET-MAD, and relaxed on the forces of r²SCAN+rVV10. The cations are in one fixed quasi-random arrangement. The cell's a and c are relaxed, and it keeps its hexagonal shape. Values in r²SCAN, PBEsol, LDA and HSE06 are each relaxed again in that functional, on its own lattice. Gaps are between the last filled and the first empty level on four k-points that include Γ, after a search for lower electronic states. Optical permittivities and Born charges are by perturbation theory, on k-points that our DFT code refines. The ions' harmonic response, the stiffness and the Berry phases are by finite differences on the k-point (¼, ¼, ¼), and in HSE06 on those four points.", "definitions": "Permittivities are relative and at fixed strain, stiffnesses are at fixed field, and piezoelectric constants are the proper ones. All are those of one domain, with no part from moving walls, hopping defects or a change of phase. Axis 3 is c, from a cation to the anion that it bonds along c, and the tensors are averaged about it. d33f = e33/C33 and e31f = e31 − e33·C13/C33 are a clamped film's, kt² = e33²/(e33² + ε₀·ε33·C33), and the sound speed is the longitudinal one at open circuit. The effective polar frequency is that at which one vibration with all the Born charges' strength would give the ions' part of the permittivity. The shifts are means along axis 3, for a field or a strain along it, and linearity is tested only there. Coordinations are Hoppe's effective ones.", "known_errors": ["Mean errors of r²SCAN+rVV10 against measurements at room temperature, with marks that were set beforehand: undoped wurtzites' stiffness, 5% on 15 values (mark 10%); undoped wurtzites' piezoelectric constants, 17% on 6 values (mark 20%); undoped wurtzites' static permittivity, 8% on 5 values (mark 15%); AlScN's stiffness, 5% on 14 values (mark 10%) and 8% on 6 changes with doping (mark 50%); AlScN's piezoelectric constants e, 10% on 11 values (mark 20%) and 22% on 2 changes with doping (mark 50%); AlScN's piezoelectric constants d, 13% on 7 values (mark 30%); d33 in wurtzite alloys other than AlScN, 57% on 4 values (mark 30%), which misses; their gain in d33, 37% on 6 changes with doping (mark 50%); AlN alloys' coupling, 36% on 7 values (mark 30%) and 65% on 2 changes with doping (mark 50%), which misses; AlN alloys' sound speed, 6% on 5 values (mark 7%) and 20% on 3 changes with doping (mark 50%); AlN alloys' static permittivity, 19% on 8 values (mark 20%); wurtzites' optical permittivity, 12% on 11 values (mark 10%) and 37% on 5 changes with doping (mark 50%), which misses.", "For AlN and its alloys alone, the sizes were off by these amounts: static permittivity −35 to +15% (9 values); constants e −13 to +24% (14 values); constants d −22 to +28% (9 values); coupling −4 to +94% (7 values); stiffness −16 to +14% (19 values); optical permittivity −6 to −3% (3 values).", "Most alloys' measured values are films' or resonators', and laboratories differ by up to about half, so that error may not all be the method's. Strained films, GaN's piezoelectric constants and hosts other than AlN, GaN and ZnO weren't checked against measurements.", "Against denser k-meshes, in three alloys, the semilocal permittivities, stiffnesses and e33 moved by 0.2% at most, and the shears' e by under 2%.", "In 8 polar cells VASP, along our DFT code's patterns of shifts, differed on average by 12.6% in the ions' part of ε33, 1.2% in e33 and 0.3% in C33.", "In 12 nitride alloys, the standard deviation between two or three quasi-random arrangements was 0 to 8% in e33, 1 to 12% in d33f and 0 to 5% in ε33."], "phases": {"wurtzite": {"static_permittivity_33": {"r²SCAN+rVV10": 9.98, "r²SCAN": 10.01, "PBEsol": 10.67, "LDA": 10.41, "HSE06": 9.95}, "static_permittivity_11": {"r²SCAN+rVV10": 8.18, "r²SCAN": 8.21, "PBEsol": 8.7, "LDA": 8.5, "HSE06": 8.11}, "optical_permittivity_33": {"r²SCAN+rVV10": 4.6, "r²SCAN": 4.58, "PBEsol": 5.01, "LDA": 4.92, "HSE06": 4.48}, "optical_permittivity_11": {"r²SCAN+rVV10": 4.39, "r²SCAN": 4.38, "PBEsol": 4.76, "LDA": 4.68, "HSE06": 4.29}, "e33_C_per_m2": {"r²SCAN+rVV10": 1.75, "r²SCAN": 1.69, "PBEsol": 1.82, "LDA": 1.9, "HSE06": 1.77}, "e31_C_per_m2": {"r²SCAN+rVV10": -0.64, "r²SCAN": -0.62, "PBEsol": -0.68, "LDA": -0.71, "HSE06": -0.64}, "e15_C_per_m2": {"r²SCAN+rVV10": -0.3, "r²SCAN": -0.28, "PBEsol": -0.32, "LDA": -0.34, "HSE06": -0.3}, "d33_pm_per_V": {"r²SCAN+rVV10": 7.4, "r²SCAN": 7.0, "PBEsol": 8.7, "LDA": 8.8, "HSE06": 7.6}, "d31_pm_per_V": {"r²SCAN+rVV10": -2.9, "r²SCAN": -2.8, "PBEsol": -3.4, "LDA": -3.5, "HSE06": -3.0}, "d15_pm_per_V": {"r²SCAN+rVV10": -2.6, "r²SCAN": -2.4, "PBEsol": -3.0, "LDA": -3.1, "HSE06": -2.6}, "d33f_pm_per_V": {"r²SCAN+rVV10": 5.3, "r²SCAN": 5.12, "PBEsol": 6.02, "LDA": 6.04, "HSE06": 5.41}, "e31f_C_per_m2": {"r²SCAN+rVV10": -1.27, "r²SCAN": -1.21, "PBEsol": -1.38, "LDA": -1.45, "HSE06": -1.29}, "thickness_coupling_kt2_percent": {"r²SCAN+rVV10": 9.5, "r²SCAN": 8.9, "PBEsol": 10.4, "LDA": 11.1, "HSE06": 9.8}, "C33_GPa": {"r²SCAN+rVV10": 330, "r²SCAN": 331, "PBEsol": 303, "LDA": 315, "HSE06": 327}, "C11_GPa": {"r²SCAN+rVV10": 378, "r²SCAN": 377, "PBEsol": 352, "LDA": 368, "HSE06": 378}, "C12_GPa": {"r²SCAN+rVV10": 144, "r²SCAN": 141, "PBEsol": 140, "LDA": 148, "HSE06": 144}, "C13_GPa": {"r²SCAN+rVV10": 118, "r²SCAN": 115, "PBEsol": 116, "LDA": 124, "HSE06": 119}, "C44_GPa": {"r²SCAN+rVV10": 116, "r²SCAN": 116, "PBEsol": 106, "LDA": 110, "HSE06": 117}, "sound_speed_along_c_km_per_s": {"r²SCAN+rVV10": 10.5, "r²SCAN": 10.49, "PBEsol": 10.14, "LDA": 10.26, "HSE06": 10.47}, "gap_eV": {"r²SCAN+rVV10": 4.67, "r²SCAN": 4.69, "PBEsol": 4.01, "LDA": 4.11, "HSE06": 5.48}, "lattice_constants_A": {"r²SCAN+rVV10": [3.142, 4.987], "r²SCAN": [3.145, 4.995], "PBEsol": [3.15, 4.993], "LDA": [3.125, 4.952], "HSE06": [3.143, 4.983]}, "what_explains_them_in_r²SCAN+rVV10": {"c_over_a": 1.587, "mean_u": 0.3842, "least_and_most_buckling_of_a_column_A": [0.48, 0.61], "volume_per_cation_site_A3": 21.31, "density_g_per_cm3": 3.31, "by_element": {"Al": {"coordination": 4.0, "bond_A": 1.894, "bader_charge_e": 2.5, "born_charge_11_33_e": [2.55, 2.71], "shift_against_N_pm_per_MV_per_cm": 0.22, "shift_against_N_pm_per_percent_of_strain": 0.93}, "Sc": {"coordination": 4.0, "bond_A": 2.055, "bader_charge_e": 1.89, "born_charge_11_33_e": [2.94, 3.16], "shift_against_N_pm_per_MV_per_cm": 0.36, "shift_against_N_pm_per_percent_of_strain": 2.56}, "N": {"coordination": 3.9, "bond_A": 1.902, "bader_charge_e": -2.45, "born_charge_11_33_e": [-2.59, -2.74]}}, "largest_shear_stress_that_the_held_shape_leaves_GPa": 0.2, "effective_polar_frequency_11_33_per_cm": [661, 588], "ions'_part_of_the_permittivity_33": {"linear": 5.39, "between fields of ±1 MV/cm": 5.38}, "with_the_ions_clamped": {"e33_C_per_m2": -0.46, "C33_GPa": 442}, "ions'_part_of_e33_C_per_m2": {"linear": 2.21, "between strains of ±0.5%": 2.21}}}}, "changes": {"from": "AlN, stress-free", "the wurtzite phase's static permittivity along c": {"r²SCAN+rVV10": 0.83, "r²SCAN": 0.84, "PBEsol": 0.88, "LDA": 0.88, "HSE06": 0.8, "methods_agree_on_the_sign": "yes"}, "the wurtzite phase's e33, in C/m²": {"r²SCAN+rVV10": 0.24, "r²SCAN": 0.23, "PBEsol": 0.23, "LDA": 0.26, "HSE06": 0.24, "methods_agree_on_the_sign": "yes"}, "the wurtzite phase's d33 with its plane clamped, in pm/V": {"r²SCAN+rVV10": 1.38, "r²SCAN": 1.31, "PBEsol": 1.54, "LDA": 1.61, "HSE06": 1.39, "methods_agree_on_the_sign": "yes"}, "the wurtzite phase's thickness coupling kt², in %": {"r²SCAN+rVV10": 2.7, "r²SCAN": 2.5, "PBEsol": 2.8, "LDA": 3.2, "HSE06": 2.7, "methods_agree_on_the_sign": "yes"}, "the wurtzite phase's C33, in GPa": {"r²SCAN+rVV10": -54, "r²SCAN": -53, "PBEsol": -51, "LDA": -56, "HSE06": -54, "methods_agree_on_the_sign": "yes"}}, "r²SCAN+rVV10_structure_of_the_wurtzite_phase": {"cell_A": [[9.425, 0.0, 0.0], [0.0, 10.883, 0.0], [0.0, 0.0, 9.974]], "fractional_positions": {"Al": "0.9994 0.0014 0.0003; 0.1656 0.2501 0.9996; 0.0009 0.1666 0.2508; 0.1608 0.4153 0.2480; 0.9959 0.9997 0.5010; 0.1622 0.2511 0.5008; 0.9998 0.1670 0.7501; 0.1635 0.4176 0.7528; 0.9989 0.5005 0.0000; 0.1651 0.7497 0.0003; 0.0021 0.6669 0.2507; 0.1617 0.9157 0.2473; 0.9954 0.4988 0.5013; 0.1615 0.7523 0.5009; 0.0003 0.6661 0.7500; 0.1641 0.9167 0.7540; 0.3326 0.0001 0.0023; 0.5004 0.2479 0.0031; 0.3310 0.1702 0.2483; 0.5040 0.4109 0.2501; 0.5044 0.2462 0.4979; 0.3317 0.1632 0.7527; 0.3322 0.5008 0.0059; 0.4972 0.7518 0.9970; 0.3302 0.6736 0.2489; 0.5015 0.9187 0.2477; 0.5039 0.7522 0.5039; 0.3295 0.6699 0.7517; 0.5006 0.9173 0.7531; 0.6680 0.0001 0.0000; 0.8339 0.2492 0.0004; 0.6686 0.1647 0.2500; 0.8355 0.4124 0.2506; 0.6718 0.9984 0.5006; 0.8334 0.2490 0.5000; 0.6684 0.1623 0.7502; 0.8371 0.4159 0.7512; 0.6684 0.4968 0.0006; 0.8375 0.7523 0.9984; 0.8367 0.9196 0.2503; 0.6745 0.4997 0.5021; 0.8347 0.7506 0.5031; 0.6702 0.6692 0.7521; 0.8351 0.9172 0.7510", "Sc": "0.3325 0.9997 0.4928; 0.4997 0.4150 0.7461; 0.3303 0.5022 0.4862; 0.6670 0.6675 0.2438", "N": "0.0001 0.0032 0.1898; 0.1648 0.2506 0.1891; 0.9989 0.1647 0.4423; 0.1489 0.4109 0.4358; 0.0001 0.0011 0.6924; 0.1670 0.2505 0.6931; 0.0000 0.1670 0.9405; 0.1664 0.4172 0.9448; 0.9976 0.5011 0.1900; 0.1644 0.7499 0.1896; 0.9986 0.6643 0.4427; 0.1501 0.9123 0.4359; 0.9999 0.4997 0.6924; 0.1641 0.7525 0.6923; 0.0005 0.6659 0.9400; 0.1655 0.9166 0.9450; 0.3312 0.0017 0.1972; 0.5007 0.2457 0.1926; 0.3314 0.1815 0.4366; 0.5165 0.4106 0.4430; 0.3312 0.9971 0.7015; 0.5000 0.2338 0.6872; 0.3328 0.1668 0.9441; 0.4981 0.4159 0.9540; 0.3334 0.5009 0.2028; 0.4874 0.7577 0.1841; 0.3332 0.6856 0.4380; 0.5158 0.9122 0.4367; 0.3200 0.5072 0.6933; 0.5000 0.7503 0.6961; 0.3316 0.6664 0.9428; 0.5004 0.9186 0.9431; 0.6688 0.9997 0.1899; 0.8351 0.2474 0.1914; 0.6699 0.1631 0.4406; 0.8343 0.4143 0.4411; 0.6685 0.9970 0.6921; 0.8328 0.2494 0.6915; 0.6671 0.1666 0.9415; 0.8346 0.4151 0.9412; 0.6692 0.4864 0.1886; 0.8476 0.7578 0.1871; 0.6683 0.6659 0.4520; 0.8342 0.9154 0.4416; 0.6807 0.5061 0.6916; 0.8359 0.7522 0.6942; 0.6676 0.6667 0.9471; 0.8341 0.9181 0.9407"}}, "run_times": ["one phase's search with PET-MAD, and its r²SCAN+rVV10 relaxations in our DFT code (96 atoms): 147 s on 4 vCPUs (AMD EPYC).", "one phase's search with PET-MAD, and its r²SCAN+rVV10 relaxations in our DFT code (96 atoms): 113 s on 8 vCPUs (AMD EPYC).", "r²SCAN+rVV10 relaxations and responses to fields and strains, for 1 phase, in our DFT code (96 atoms): 724 s on 8 vCPUs (AMD EPYC).", "the phases relaxed again in r²SCAN, in our DFT code, with steps from PET-MAD (96 atoms): 47 s on 4 vCPUs (AMD EPYC).", "r²SCAN relaxations and responses to fields and strains, for 1 phase, in our DFT code (96 atoms): 565 s on 8 vCPUs (AMD EPYC).", "the phases relaxed again in PBEsol, in our DFT code, with steps from PET-MAD (96 atoms): 31 s on 4 vCPUs (AMD EPYC).", "PBEsol relaxations and responses to fields and strains, for 1 phase, in our DFT code (96 atoms): 303 s on 8 vCPUs (AMD EPYC).", "the phases relaxed again in LDA, in our DFT code, with steps from PET-MAD (96 atoms): 34 s on 4 vCPUs (AMD EPYC).", "LDA relaxations and responses to fields and strains, for 1 phase, in our DFT code (96 atoms): 228 s on 8 vCPUs (AMD EPYC).", "HSE06 relaxations and responses to fields and strains, for 1 phase, in our DFT code (96 atoms): 101 s on one H200."]}